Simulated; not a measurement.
{"formula": "Ca4AgGa", "space_group": "P4/mmm", "property": "relaxed structure and formation energy", "method": {"name": "r²SCAN", "program": "dft", "known_error": "On alloys and other crystals with few anions or none in our tests, it missed measured formation enthalpies by 0.05 eV per atom and volumes by 1.5% on average. Its competing phases and elements may have used any of our builds. Put on one zero, their energies agreed within 0.13 meV per atom in nine of ten, but about one magnetic run in fifty ended in another state."}, "notes": ["A learned potential took the relaxation's first steps, and DFT finished it. No distortion of lower symmetry was looked for, except any that an order of spins or orbitals brings, so the crystal may be unstable against one.", "The hull is built from a list of measured and predicted phases of these elements, in the same method. Most of those were relaxed by a learned potential and then loosely by DFT, which in a few left the potential's cell as it was.", "In our tests the cohesive energies of 22 transition metals missed by 0.4 eV per atom on average, and a compound carries its elements' errors in proportion.", "The states at the Fermi level are averaged over about 0.1 eV.", "A label such as Ca1 counts that element's sites, in the structure's order.", "The formation energy is relative to fcc Ca, fcc Ag and α-Ga.", "Our list of phases has no other structure of this formula, so none was compared."], "structure": {"cell": {"a": 3.686, "c": 13.485}, "sites": [["Ca", "2g", 0, 0, 0.3679], ["Ca", "2h", 0.5, 0.5, 0.1347], ["Ag", "1a", 0, 0, 0], ["Ga", "1d", 0.5, 0.5, 0.5]], "relaxed_in": "r²SCAN", "before_relaxation": {"source": "a calculated one from the Alexandria database", "space_group": "P4/mmm", "cell": {"a": 3.774, "c": 12.84}, "sites": [["Ca", "2g", 0, 0, 0.3657], ["Ca", "2h", 0.5, 0.5, 0.1389], ["Ag", "1a", 0, 0, 0], ["Ga", "1d", 0.5, 0.5, 0.5]]}}, "values": {"formation_energy_eV_per_atom": -0.273, "energy_above_hull_meV_per_atom": 52, "cohesive_energy_eV_per_atom": 2.61, "band_gap_eV": 0.0, "states_at_fermi_level_per_eV_per_atom": 0.83, "unenhanced_sommerfeld_coefficient_mJ_per_K2_per_mol_of_atoms": 1.97, "density_g_per_cm3": 3.06, "volume_Å3_per_atom": 30.54, "magnetic_order": "none", "dimensions_of_bonding": 3, "is_polar": false, "nearest_neighbours_Å": {"Ca–Ga": 3.16, "Ca–Ag": 3.18}, "neighbours": {"Ca1": "4 Ga at 3.16 Å and 9 Ca (1 at 3.56, 4 at 3.69 and 4 at 4.08 Å)", "Ca2": "4 Ag at 3.18 Å and 9 Ca (1 at 3.63, 4 at 3.69 and 4 at 4.08 Å)", "Ag": "8 Ca at 3.18 Å and 4 Ag at 3.69 Å", "Ga": "8 Ca at 3.16 Å [cube]"}, "shortest_distances_of_other_pairs_Å": {"Ga–Ga": 3.69}, "lowest_mixture_of_other_formulas": [{"formula": "Ca28Ga11", "space_group": "Imm2", "share_of_atoms": 0.591, "formation_energy_eV_per_atom": -0.362, "structure_is_from": "the Materials Project"}, {"formula": "Ca5Ag3", "space_group": "I4/mcm", "share_of_atoms": 0.303, "formation_energy_eV_per_atom": -0.257, "structure_is_from": "the Materials Project"}, {"formula": "CaAg", "space_group": "Cmcm", "share_of_atoms": 0.106, "formation_energy_eV_per_atom": -0.306, "structure_is_from": "the Materials Project"}], "energy_above_that_mixture_meV_per_atom": 52}, "notes_on_the_results": {"notes": ["No lower state came from starting with parallel or opposed spins. The first, coarse run had moments, which died in the relaxation."]}, "run_times": {"relaxation_and_ground_state": ["The learned potential PET-MAD, first guess at the structure, which DFT may not use (6 atoms): 11 s on 4 vCPUs (AMD EPYC).", "r²SCAN single point, 10 runs: from 8 s (6 atoms, 196 k-points, light settings) to 28 s (12 atoms, 98 k-points, spin-polarised, light settings) on 4 vCPUs (AMD EPYC), summing to 2.8 min.", "r²SCAN single point (12 atoms, 128 k-points, spin-polarised, light settings): 13 s on 16 vCPUs (AMD EPYC).", "r²SCAN relaxation, 3 runs (6 atoms, 5 steps): from 11 s (484 k-points) to 17 s (196 k-points, spin-polarised) on 16 vCPUs (AMD EPYC), summing to 42 s.", "r²SCAN single point with band energies (6 atoms, 256 k-points, bands at 141 k-points): 16 s on 4 vCPUs (AMD EPYC).", "Together these used 28 vCPU-minutes."]}}